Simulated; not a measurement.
{"formula": "Cu4SnP10", "space_group": "R3m", "property": "point defect", "of": {"defect": "Ge on P's site", "site": ["P", "9b", 0.1713, 0.8287, 0.3326]}, "method": {"name": "r²SCAN supercell at one k-point, searched from several starting structures in PBEsol, corrected for its size, and set against HSE06's band edges", "program": "VASP 6.6.1, with our DFT code for the band edges and the permittivity, and pydefect 0.10.1 for the correction", "known_error": "Twenty-four acceptors' levels were 0.26 eV from measured ones on average, and mostly too deep; formation energies were 0.5 eV off for Schottky and Frenkel pairs, nearly all in halides, and a like calculation of neutral oxygen vacancies was 0.8 eV off."}, "notes": ["Only the nearest neighbours are listed, so longer bonds may be left out."], "caution": "Some of these results are doubtful; see the notes after them.", "values": {"host_band_gap_eV": 1.04, "stable_charges": [0, -1], "transition_levels": [{"charges": "0/-1", "above_valence_band_eV": 0.19, "below_conduction_band_eV": 0.85}], "formation_energy_with_fermi_level_at_valence_band_top_eV": {"0": 1.15, "-1": 1.34}, "formation_energy_with_fermi_level_in_mid_gap_eV": 0.82, "growth_for_these_energies": {"favours_the_defect": "most", "chemical_potentials_from_elements_at_0_K_eV": {"Ge": -0.03, "P": -0.24}, "in_equilibrium_with": ["elemental Sn", "solid Cu₂P from Alexandria", "solid CuGe₂P₃ from Alexandria"]}, "unpaired_electrons": {"0": 1, "-1": 0}}, "structure": {"cell": {"a": 7.276, "c": 17.762}, "sites": [["Cu", "3a", 0, 0, 0], ["Cu", "9b", 0.1632, 0.8368, 0.2067], ["Sn", "3a", 0, 0, 0.4279], ["P", "3a", 0, 0, 0.873], ["P", "9b", 0.1631, 0.8369, 0.832], ["P", "9b", 0.1647, 0.8353, 0.7092], ["P", "9b", 0.1713, 0.8287, 0.3326]], "relaxed_in": "r²SCAN", "starting_structure": "a calculated one from the Materials Project"}, "ground_state": {"method": "r²SCAN", "program": "our DFT code", "energy_above_hull_meV_per_atom": 0, "magnetic_order": "none"}, "notes_on_the_results": {"notes": ["Charges from +1 to −1 were calculated, in a supercell of 60 atoms whose images lie 10.3 Å apart. There, at one mean-value k-point, away from Γ, VASP relaxed ten defect structures with PBEsol, and then, with r²SCAN, the best at each charge that the defect held. A relaxation stops, often at its first step in the second functional, once it is predicted to gain under 4 meV more in the first or 8 meV in the second, and that gain is counted. One that runs out of steps may have up to 50 meV left. The size correction (after Kumagai and Oba) uses a static permittivity of 15.1 to 16.4 by axis. Of three sites it is on the one that is lowest at a charge of −1, by 0.49 and 0.61 eV in PBEsol. Its other charges were started only there, and on another site its levels may differ. Of the four sites that P has, only three were calculated.", "Aligned by the mean electrostatic potential, HSE06's valence-band top lies 0.39 eV below r²SCAN's, and its conduction-band bottom 0.05 eV above r²SCAN's, whose gap is 0.60 eV with the supercell's settings. These values leave out spin–orbit coupling, which hardly changes the ground state's gap. Unless it is said below, a deep level stays put while those edges move, so its depth changes by that edge's shift.", "At a charge of 0 the hole has a wide orbital made of the band's own states, so that hole's energy is counted from the valence-band top, and moves with it from r²SCAN to HSE06.", "At a charge of −1, it has 2 P at 2.32 Å, 1 Cu at 2.33 Å and 1 Sn at 2.78 Å, where P had 2 P at 2.20 Å, 1 Cu at 2.24 Å and 1 Sn at 2.74 Å. At a charge of 0, with one unpaired electron and 35% of the atoms' spin on one Ge and one Cu, it has 2 P at 2.33 Å, 1 Cu at 2.39 Å and 1 Sn at 2.77 Å, where P had 2 P at 2.20 Å, 1 Cu at 2.24 Å and 1 Sn at 2.74 Å.", "The following capture's numbers are only for information, and aren't settled, since a carrier has a wide orbital, which so small a cell confines. At a charge of 0 the defect can capture an electron from the conduction-band bottom, which frees 0.85 eV. The atoms then move, by 1.7 amu^½ Å in mass-weighted distance, and give 0.12 eV to phonons, so the emission peaks at 0.73 eV. By the forces that set off that motion, the phonons' mean energy is 34 meV, and so the Huang–Rhys factor is 3.6. That makes the band 0.15 eV wide at half its height in the cold, and 0.20 eV at 300 K. The two states' parabolas cross 1.1 eV up, which is the classical barrier to capture without light. Any error in HSE06's gap passes into these energies.", "With the Fermi level at the valence-band top, the formation energy is 1.17 eV at a charge of +1. By these runs that charge is never stable, and in a larger cell the defect may not keep it.", "The remaining notes are on the crystal's structure and ground state.", "At its size, the gap in r²SCAN is typically 20 to 40% too narrow, by our tests, and can be under half the real one."]}, "run_times": {"this_property": ["Our DFT code, r²SCAN single point (15 atoms, 50 k-points): 9 s on 4 vCPUs (Intel Xeon Platinum 8488C).", "Our DFT code, HSE06 single point with band energies (15 atoms, 4×4×4 k-mesh, bands at 2 k-points): 75 s on 16 vCPUs (AMD EPYC).", "Our DFT code, r²SCAN single point with band energies (15 atoms, 4×4×4 k-mesh, bands at 4 k-points): 8 s on 4 vCPUs (AMD EPYC).", "Our DFT code, r²SCAN DFPT Γ-point phonons, permittivity and Born charges with their ground state (15 atoms, 108 k-points, 6×6×6 k-mesh for the density and further k-points of its own for the field's response): 2.6 min on 16 vCPUs (AMD EPYC).", "pydefect, finite-size charge corrections, 12 runs: 2 to 3 s each on 4 vCPUs (AMD EPYC), summing to 31 s.", "Its runs, timed or not, include those on the perfect crystal, and any on an element, but not those behind its hull of competing phases."]}}